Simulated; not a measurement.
{"material": "amorphous SiO₂/largely crystalline HfO₂ with an oxide layer of 50% Ba and 50% Mg, at 10.9×10¹⁴ cations/cm²", "family": "thinner and thicker dipole layers between amorphous silica and largely crystalline hafnia", "design": {"dopant": "Ba", "codopant": "Mg", "share": 50, "cations": 12}, "added_cations_1e14_per_cm2": {"Ba": 5.44, "Mg": 5.44}, "method": "Learned potentials made this structure. NEP89 quenched the two films, and PET-MAD relaxed them, and then, with every mass set to 25 u, melted the middle of the stack at 5000 K, held it at 3200 K for 4.5 ps, cooled it to 1400 K in 9 ps and then to 100 K, and relaxed it. r²SCAN at 500 eV (PAW, Γ point, dipole correction) then relaxed it for up to 12 steps, towards 0.12 eV/Å. Atoms tagged 0 stayed where the potentials put them, and those tagged 2 moved as one body. The undoped stacks' and crystalline oxides' values were calculated beforehand in the DFT code, with the same PAW files. A threshold shift is the vacuum step of a blank, which is the same stack with a layer of HfO₂, less this stack's. The blank's layer has as many cations as this one. What HSE06 adds to the blank is taken from a blank with eight. No cell was tested for whether bonds still join the silica to the hafnia.", "check_against_measurements": "At this dose the method failed its check. With La, Al and Y, mean shifts from the blank were 0.37 V off, where predicting no shift gives 0.29, though the three came out in the measured order. From the stack with no layer, which wasn't the check's zero, they were 0.20 V off. The measured values were interpolated or scaled from other doses, and the other elements and quantities are unchecked at this one. No measured shift was compared for Ba. Measured with Mg alone, in other stacks: −0.2 V (Ritzenthaler et al., ICICDT 2015) and −0.5 V (Sato et al., VLSI Symposium 2008), both at unknown doses.", "limits": "There is no silicon channel, gate metal or fixed charge, and the layer was put at the interface by hand. The potentials have no explicit long-range electrostatics. PET-MAD's energies favour large dipoles more than r²SCAN's do, so it probably exaggerates differences between layers. The slab's free faces can set its gap. The melt's height is fixed by an assumed volume for each oxide, which the added thickness mostly repeats.", "note": "This is one small glass. Its step scatters from glass to glass by 0.6 to 1.2 V, depending on the layer, so only the mean of many is a prediction. A state's shares are as the DFT code divides it among the atoms, and another division would give other shares.", "zero_of_the_shifts": "The blank only adds HfO₂ to HfO₂, which should shift nothing, yet its vacuum step lies 0.41 ± 0.05 V from that of the stack with no layer, for an unknown cause. So the zero of these shifts is unsure by about that much, and those from the blank were mostly more negative than the measured ones.", "threshold_shift_of_all_cells_V": {"mean": -1.386, "standard_error": 0.094, "cells": 127, "mean_from_the_stack_with_no_layer": -0.976}, "r2SCAN": {"vacuum_step_hafnia_less_silica_eV": 1.417, "slab_gap_eV": 2.426, "highest_filled_state_shares": {"Si": 0.0, "O": 0.95, "Hf": 0.04, "Mg": 0.01, "Ba": 0.0}, "lowest_empty_state_shares": {"Si": 0.24, "O": 0.72, "Hf": 0.0, "Mg": 0.01, "Ba": 0.04}, "threshold_shift_V": -3.563, "largest_force_left_eV_per_angstrom": 0.074, "dopants": {"Ba": {"effective_coordination_number": 4.53, "oxygen_bond_angstrom": 2.626, "share_of_its_oxygens_on_Si": 0.14, "share_of_its_oxygens_on_Hf": 0.82}, "Mg": {"effective_coordination_number": 3.99, "oxygen_bond_angstrom": 2.013, "share_of_its_oxygens_on_Si": 0.22, "share_of_its_oxygens_on_Hf": 0.7}}, "Si_O_Si_bridges": 45, "oxygens_on_one_Si": 6, "O_O_bonds": 0}, "structure_from_the_learned_potentials": {"cell_angstrom": [10.5, 10.5, 30.0], "elements": "Si O O Si O O Si O O O O O O O O O O O Si Si O Si O O O O Si Si O O Si O O Si Si O Si O Si Si O O O O Si Si O O O O O O O Si Si O O O Si Si Si O O Si O O O Si O O O Si O Hf Hf O Hf O O O Hf O O Hf O O O O O O Hf Hf Hf O O O O Hf O Hf Hf O O Hf Hf O O Hf O Hf Hf O Hf O Hf O Hf O O O O O Hf O O Hf O O O Hf O O O O O O O O O O O Hf O Hf Mg Ba O O Ba Ba O Mg Ba O Ba Mg Mg O Mg Mg O O Ba O O O O O", "tags": "110110010111001001101111011001000100010100000111100100100011011010001010111222122112212221121211222211121221122221121111221122121121211221221112111111111111111111111111", "positions_angstrom": [[4.384, 10.115, 11.396], [3.14, 6.449, 9.89], [6.627, 9.704, 5.355], [9.998, 1.155, 11.002], [8.172, 6.37, 11.945], [6.718, 4.893, 7.549], [4.509, 2.993, 8.262], [5.888, 2.886, 9.114], [7.6, 8.615, 7.646], [2.563, 2.75, 13.267], [5.527, 6.152, 11.622], [3.171, 0.571, 11.874], [5.556, 5.339, 5.211], [1.045, 4.351, 5.872], [4.161, 9.811, 9.824], [8.348, 3.036, 8.212], [1.243, 9.675, 5.486], [7.269, 4.664, 10.205], [1.642, 6.454, 10.58], [0.204, 8.68, 6.262], [4.493, 8.672, 12.104], [7.315, 10.34, 11.491], [0.594, 1.224, 12.244], [1.098, 7.913, 10.151], [4.457, 6.346, 7.331], [8.46, 1.03, 11.498], [4.974, 7.247, 12.739], [7.862, 9.688, 6.432], [9.864, 2.401, 6.175], [0.899, 5.035, 10.151], [4.021, 10.445, 8.371], [7.293, 3.114, 5.764], [2.915, 6.08, 5.238], [0.922, 3.437, 9.803], [3.371, 5.82, 8.394], [4.822, 3.277, 6.682], [7.117, 3.914, 8.792], [7.19, 9.795, 9.969], [1.555, 5.878, 6.128], [7.033, 6.144, 10.899], [3.652, 4.265, 8.811], [3.831, 10.454, 5.251], [1.917, 5.953, 7.709], [3.85, 1.557, 8.461], [6.113, 4.17, 6.21], [2.137, 1.831, 12.053], [6.776, 7.174, 9.671], [1.524, 6.458, 12.198], [8.507, 4.573, 16.487], [1.891, 1.73, 6.104], [5.171, 9.845, 7.39], [2.136, 2.696, 10.64], [8.015, 0.734, 6.92], [0.844, 2.901, 6.608], [2.092, 6.912, 13.672], [9.223, 9.119, 5.754], [2.683, 10.059, 7.536], [0.941, 3.118, 8.222], [0.035, 8.887, 9.446], [7.648, 8.442, 9.225], [2.395, 0.167, 6.049], [3.7, 6.558, 13.493], [5.775, 0.461, 11.675], [8.362, 2.306, 6.741], [10.472, 10.412, 10.06], [4.749, 7.971, 5.332], [0.517, 7.113, 5.87], [4.431, 6.442, 5.717], [9.145, 8.145, 9.727], [0.293, 8.938, 7.869], [10.101, 2.654, 10.368], [5.069, 9.499, 5.791], [9.24, 9.664, 18.693], [3.838, 2.129, 20.463], [7.714, 0.543, 18.285], [3.704, 9.135, 22.969], [4.821, 7.387, 23.258], [6.186, 0.384, 24.73], [4.748, 7.871, 21.128], [3.702, 5.641, 22.97], [4.819, 0.386, 23.255], [0.484, 3.208, 16.018], [9.757, 3.49, 21.164], [7.484, 9.13, 24.359], [3.704, 2.138, 22.968], [3.895, 9.365, 18.934], [8.954, 5.633, 22.97], [6.23, 2.13, 22.772], [8.629, 0.38, 24.781], [8.023, 2.538, 18.901], [8.627, 6.53, 16.57], [2.236, 9.134, 24.363], [9.658, 3.09, 17.499], [3.38, 3.888, 24.782], [8.969, 6.817, 14.728], [5.435, 3.357, 20.814], [8.628, 3.878, 24.78], [4.818, 3.889, 23.256], [8.633, 7.382, 24.787], [7.481, 2.129, 24.356], [1.694, 7.854, 16.295], [5.386, 6.34, 18.981], [3.323, 1.399, 15.83], [2.233, 2.136, 24.358], [5.193, 7.894, 17.792], [0.937, 3.886, 24.732], [8.955, 9.13, 22.969], [2.905, 9.309, 20.674], [10.345, 4.54, 18.66], [10.073, 7.382, 23.261], [10.069, 3.881, 23.256], [0.984, 9.125, 22.778], [7.484, 5.631, 24.359], [1.155, 8.928, 19.84], [6.171, 9.37, 20.565], [3.385, 7.388, 24.789], [0.679, 2.12, 20.556], [10.07, 7.144, 21.144], [4.367, 4.471, 15.888], [7.236, 0.659, 20.368], [6.232, 9.128, 22.774], [6.192, 7.382, 24.732], [4.125, 0.374, 17.28], [3.916, 2.065, 18.547], [6.187, 3.885, 24.73], [2.233, 5.637, 24.362], [2.267, 0.708, 20.678], [0.98, 2.13, 22.774], [0.408, 1.711, 18.609], [7.514, 2.87, 20.836], [6.231, 5.632, 22.774], [4.666, 0.26, 21.18], [0.981, 5.63, 22.776], [6.61, 6.898, 16.628], [8.814, 1.226, 16.684], [3.379, 0.388, 24.78], [8.953, 2.129, 22.966], [4.893, 9.356, 16.27], [0.942, 7.381, 24.737], [0.938, 0.386, 24.731], [10.055, 0.397, 21.172], [9.579, 8.955, 20.544], [7.665, 8.076, 20.667], [10.069, 0.38, 23.256], [9.625, 5.333, 20.35], [10.123, 4.57, 14.048], [10.478, 7.245, 17.07], [6.009, 7.312, 13.933], [2.348, 4.329, 17.716], [6.648, 0.517, 14.858], [1.764, 9.73, 16.932], [3.985, 2.907, 14.848], [6.028, 4.07, 17.809], [7.65, 9.358, 12.675], [5.11, 3.354, 11.867], [4.865, 6.262, 15.392], [0.609, 10.226, 18.415], [5.605, 2.476, 13.88], [6.415, 6.275, 20.66], [7.871, 7.58, 13.405], [3.452, 7.063, 16.818], [7.662, 4.791, 20.337], [0.974, 0.873, 15.152], [2.272, 3.342, 20.425], [1.518, 6.007, 14.858], [6.035, 1.124, 17.272], [6.512, 9.28, 18.556], [1.838, 8.4, 14.261]]}, "structure_after_r2SCAN": {"cell_angstrom": [10.5, 10.5, 30.0], "elements": "Si O O Si O O Si O O O O O O O O O O O Si Si O Si O O O O Si Si O O Si O O Si Si O Si O Si Si O O O O Si Si O O O O O O O Si Si O O O Si Si Si O O Si O O O Si O O O Si O Hf Hf O Hf O O O Hf O O Hf O O O O O O Hf Hf Hf O O O O Hf O Hf Hf O O Hf Hf O O Hf O Hf Hf O Hf O Hf O Hf O O O O O Hf O O Hf O O O Hf O O O O O O O O O O O Hf O Hf Mg Ba O O Ba Ba O Mg Ba O Ba Mg Mg O Mg Mg O O Ba O O O O O", "tags": "110110010111001001101111011001000100010100000111100100100011011010001010111222122112212221121211222211121221122221121111221122121121211221221112111111111111111111111111", "positions_angstrom": [[4.422, 10.051, 11.4], [3.165, 6.459, 9.877], [6.627, 9.704, 5.355], [10.037, 1.113, 11.026], [8.189, 6.362, 11.947], [6.718, 4.893, 7.549], [4.509, 2.993, 8.262], [5.891, 2.884, 9.099], [7.6, 8.615, 7.646], [2.674, 2.666, 13.278], [5.552, 6.098, 11.668], [3.202, 0.497, 11.867], [5.556, 5.339, 5.211], [1.045, 4.351, 5.872], [4.193, 9.797, 9.81], [8.348, 3.036, 8.212], [1.243, 9.675, 5.486], [7.297, 4.663, 10.192], [1.678, 6.426, 10.602], [0.204, 8.68, 6.262], [4.523, 8.599, 12.087], [7.366, 10.301, 11.526], [0.646, 1.179, 12.248], [1.11, 7.868, 10.137], [4.457, 6.346, 7.331], [8.493, 1.009, 11.513], [4.996, 7.195, 12.791], [7.862, 9.688, 6.432], [9.864, 2.401, 6.175], [0.959, 4.995, 10.158], [4.021, 10.445, 8.371], [7.293, 3.114, 5.764], [2.915, 6.08, 5.238], [0.964, 3.395, 9.823], [3.371, 5.82, 8.394], [4.822, 3.277, 6.682], [7.117, 3.914, 8.792], [7.268, 9.767, 9.99], [1.555, 5.878, 6.128], [7.036, 6.126, 10.922], [3.652, 4.265, 8.811], [3.831, 10.454, 5.251], [1.917, 5.953, 7.709], [3.85, 1.557, 8.461], [6.113, 4.17, 6.21], [2.196, 1.777, 12.069], [6.76, 7.161, 9.689], [1.581, 6.449, 12.206], [8.559, 4.52, 16.608], [1.891, 1.73, 6.104], [5.171, 9.845, 7.39], [2.176, 2.642, 10.645], [8.015, 0.734, 6.92], [0.844, 2.901, 6.608], [2.121, 6.852, 13.712], [9.223, 9.119, 5.754], [2.683, 10.059, 7.536], [0.941, 3.118, 8.222], [0.039, 8.836, 9.454], [7.659, 8.405, 9.232], [2.395, 0.167, 6.049], [3.729, 6.505, 13.533], [5.813, 0.388, 11.682], [8.362, 2.306, 6.741], [10.464, 10.353, 10.074], [4.749, 7.971, 5.332], [0.517, 7.113, 5.87], [4.431, 6.442, 5.717], [9.161, 8.052, 9.671], [0.293, 8.938, 7.869], [10.141, 2.598, 10.358], [5.069, 9.499, 5.791], [9.248, 9.581, 18.822], [3.892, 2.076, 20.596], [7.749, 0.473, 18.424], [3.754, 9.091, 23.1], [4.871, 7.342, 23.389], [6.236, 0.34, 24.861], [4.787, 7.841, 21.217], [3.752, 5.596, 23.101], [4.869, 0.341, 23.386], [0.53, 3.13, 16.152], [9.801, 3.438, 21.284], [7.534, 9.085, 24.49], [3.754, 2.094, 23.099], [3.834, 9.317, 19.006], [9.004, 5.588, 23.101], [6.28, 2.086, 22.903], [8.679, 0.335, 24.912], [8.076, 2.464, 19.02], [8.619, 6.472, 16.688], [2.286, 9.09, 24.494], [9.711, 3.003, 17.648], [3.43, 3.843, 24.913], [8.929, 6.739, 14.832], [5.505, 3.279, 20.906], [8.678, 3.834, 24.91], [4.868, 3.844, 23.387], [8.683, 7.337, 24.918], [7.531, 2.085, 24.487], [1.703, 7.775, 16.347], [5.366, 6.227, 19.088], [3.394, 1.316, 15.93], [2.283, 2.092, 24.489], [5.156, 7.836, 17.979], [0.987, 3.842, 24.863], [9.005, 9.085, 23.1], [2.93, 9.265, 20.812], [10.4, 4.469, 18.775], [10.123, 7.337, 23.392], [10.119, 3.837, 23.387], [1.034, 9.08, 22.91], [7.534, 5.586, 24.49], [1.181, 8.899, 19.971], [6.242, 9.316, 20.748], [3.435, 7.344, 24.92], [0.736, 2.064, 20.701], [10.125, 7.093, 21.26], [4.474, 4.432, 15.946], [7.299, 0.604, 20.514], [6.282, 9.083, 22.906], [6.242, 7.337, 24.863], [4.174, 0.326, 17.429], [3.972, 2.012, 18.669], [6.237, 3.84, 24.861], [2.283, 5.592, 24.493], [2.315, 0.665, 20.815], [1.03, 2.085, 22.905], [0.453, 1.641, 18.742], [7.583, 2.803, 20.979], [6.281, 5.587, 22.905], [4.708, 0.205, 21.293], [1.031, 5.586, 22.907], [6.615, 6.873, 16.757], [8.85, 1.129, 16.807], [3.429, 0.343, 24.911], [9.003, 2.084, 23.097], [4.9, 9.268, 16.404], [0.992, 7.336, 24.868], [0.988, 0.342, 24.862], [10.1, 0.358, 21.301], [9.628, 8.902, 20.69], [7.708, 7.996, 20.789], [10.119, 0.336, 23.388], [9.67, 5.277, 20.477], [10.078, 4.477, 14.279], [10.502, 7.142, 17.114], [6.039, 7.316, 13.974], [2.392, 4.336, 17.905], [6.622, 0.261, 15.016], [1.708, 9.635, 16.982], [4.102, 2.826, 14.981], [6.075, 3.976, 17.954], [7.728, 9.318, 12.698], [5.218, 3.253, 12.008], [4.935, 6.251, 15.533], [0.62, 10.149, 18.521], [5.705, 2.334, 13.971], [6.439, 6.194, 20.779], [7.917, 7.528, 13.451], [3.443, 6.992, 16.925], [7.702, 4.724, 20.431], [1.047, 0.823, 15.248], [2.333, 3.29, 20.543], [1.538, 5.929, 14.871], [6.077, 1.044, 17.367], [6.482, 9.231, 18.716], [1.875, 8.339, 14.3]]}, "run_times": ["melt and quench of 2 cells with the learned potential PET-MAD, 64 runs (168 atoms): 2,081 to 5,093 s each on 4 vCPUs (AMD EPYC, Intel Xeon).", "r²SCAN relaxation, 127 runs (168 atoms): 87 to 958 s each on 16 vCPUs (AMD EPYC, Intel Xeon).", "HSE06 single point, 4 runs (168 atoms): 447 to 773 s each on 16 vCPUs (AMD EPYC, Intel Xeon)."]}